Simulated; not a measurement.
{"property": "capture of carriers at a defect's level", "host": "4H-SiC", "formula": "SiC", "space_group": "P6_3mc", "defect": "Al on a site of Si next to a vacancy of Si", "symbol": "Al_Si–v_Si", "level": "(-2/-3)", "lies_on": "the hexagonal site of Si and the quasi-cubic site of Si", "series": ["Capture at the levels of Al_Si–v_Si in 4H-SiC", "Capture at the (-2/-3) level of Al_Si in 4H-SiC, alone and with a neighbouring defect", "Capture at the (-2/-3) level of v_Si in 4H-SiC, alone and with a neighbouring defect"], "method": "Every value is calculated by DFT, and not measured, in our plane-wave PAW DFT code. Each is under its method's name: the screened hybrid HSE06; DD-r²SCAN, which is r²SCAN with a share of 1/ε∞ = 0.151 of unscreened exact exchange; the middle-range hybrid HISS; or plain r²SCAN, whose gap is too narrow. The cell has 160 sites, on r²SCAN's lattice, with a shifted 2×2×2 k-mesh and smooth cutoffs centred on 390 eV (HSE06, DD-r²SCAN, HISS and r²SCAN). Each charge's start came from a search of many sites, shapes and spins in r²SCAN and HSE06, on an earlier build. HSE06 relaxed those starts. To find two states that a downhill path joins, one charge's structure is then given the other charge and relaxed. Each method relaxed both states at those spins, and followed each along the line through the minima, with closed shells kept unpolarised. Lower electronic states were searched for at both minima's structures, and not at the other points. The points take a looser SCF tolerance than the default, which moved a test's energy by under 0.2 meV. Where the carrier leaves its orbital on the defect, the difference of the two curves is extended as a straight line. Levels have Kumagai and Oba's correction (Phys. Rev. B 89, 195205), and count from that method's own band edges. The ions beyond the cell are added, as a second vibration that a point charge displaces, to the relaxation energies, Huang–Rhys factors, light, barriers and cross-sections. Cross-sections follow Alkauskas, Yan and Van de Walle (Phys. Rev. B 90, 075202), on each method's anharmonic curves. All take HSE06's electron–phonon coupling with the bands within 26 meV of the edge, uncorrected for the cell's charge, and a point charge's Sommerfeld factor at HSE06's harmonic mean mass. That analysis is by our own code. There is no spin–orbit coupling, dispersion term, vibrational entropy or narrowing of the gap by vibrations.", "lab_check": {"result": "This kind missed most of the marks that were set before it was compared with measurements. Only its levels passed. The figures are HSE06's, mostly for Si, Ge and GaN, and no gate oxide or silicon nitride was checked.", "levels": "Passed in HSE06 and DD-r²SCAN, and missed in the other two. 55 of 57 were found, and missed by 0.13 eV on average (10% of the gap), and by up to 0.67. DD-r²SCAN's missed by 0.13, HISS's by 0.18 and r²SCAN's by 0.28. Differences within a host missed by 0.14 eV, which is 90% of their mean size, though those over 0.2 eV had the right sign in 93% of pairs. The only three in oxides (Ga₂O₃ and ZnO) were all about 0.4 eV too shallow (34 to 71% of their depth). HSE06's gaps of GaN and AlN are 8% too narrow, and the other hybrids' 5 to 16% too wide. Oxides' gaps may be further off.", "relaxation_energies": "Missed. 20 were too large by 0.17 eV on average (53% of the measured mean), as an offset and not a factor, and the other hybrids' were larger still. In GaN about 0.07 eV of that comes from how the measured ones are defined. Changes within a host were good to 28%, and those over 0.1 eV had the right sign in 96% of pairs. Ten phonon energies were 37% too low, largely as they leave out the ions beyond the cell.", "light": "Missed. All 16 energies were too low, by 0.45 eV on average (17%; DD-r²SCAN's missed by 12% and HISS's by 11%) and by up to 1.3 in ZnO, though changes over 0.2 eV within a host all had the right sign. Ten widths in GaN were within 11% on average, but their order was unreliable.", "cross_sections": "Missed badly. 30 of 44 got a value. The 16 that release under three times their relaxation energy were off by a median factor of 10, and by up to 10⁵. The other 14 were off by a median factor of about 6,000, and by up to 10¹⁰ or more, nearly all too low, as were all 7 at attractive centres.", "barriers": "Missed. The cross-sections' own had a value for only 11, which missed by 0.02 eV on average, or as much as their size. Of the 16 classical barriers on the curves, 8 were under 0.1 eV, and the rest were 0.12 to 2.3 eV. So a high barrier or a small cross-section here doesn't show that the real capture is slow."}, "known_error": "A random sample, of 69 levels of 25 defects, was repeated in HSE06 in a cell about twice as large, at one k-point. In gaps over 2 eV the levels moved by 0.3% of the gap on average, the relaxation energies by 1.5% of their mean and the barriers by 5% of theirs. In narrower gaps those were 1.3%, 7% and 27%, the last mostly in a few cases. Cross-sections typically moved under twofold, but at worst by over 10⁵ (in Ge). By the later, fuller set of those repeats, about one in nine distances between the minima, and one in seven Huang–Rhys factors, moved by 10% or more. Searching 26 crossings in all coordinates changed their barriers by about 20% of their mean, and lowered 5 by over 0.1 eV. In a small cell, VASP's HSE06 repeated 172 sums of the two relaxation energies to 0.3% of their mean in the wider gaps, and to 0.5% in the narrower. In one more it ended in another electronic state, and was 55% higher. A barrier that rests on an extended curve is rough. Searching 61 defects again, with three times the random moves, found a lower state at 7 of their 183 stable charges (4%).", "definitions": "Q is the mass-weighted distance along the straight line from the higher charge's minimum (x = 0) to the lower's (x = 1). A charge's relaxation energy is its energy at the other's structure above its own minimum. Its phonon energy is from the cell's curvature along Q about that minimum, and its Huang–Rhys factor counts the phonons in its relaxation. A barrier on the curves is the least classical energy at which the two states meet, with the carrier at its band's edge. Tunnelling or a crossing off the line can make a real activation energy far lower, and a repulsive centre's field adds to it. Marcus's is (released − λ)²/4λ, for the mean relaxation energy λ, where the two are within twofold. A capture is inverted if it releases more than the final charge's relaxation energy. Light's energies are vertical ones, between the level and that band's edge. They're given where they lie in the gap and both charges keep the carrier on the defect, and don't show that it glows. A width is at half height, for a Gaussian. It takes one vibration along the line for all those in the cell, and so is narrower than they would give wherever soft and stiff ones both take part. A cross-section is for direct capture by many phonons alone, into one final structure, and is the coefficient over √(3kT/m), with the density-of-states mass. It leaves out capture through excited or hydrogen-like states, other vibrations, Auger capture and light, so a real one can be far larger. The carrier is taken to be in its band, though many oxides trap holes by themselves. A host's atom between the sites, with an empty site beside it, has sometimes just swung aside by about 1 Å, with its bonds whole. A small v is a vacancy.", "notes_with_values_in_HSE06_unless_they_name_another_method": ["Some of these results are doubtful; see the notes after them."], "band_gap_eV": {"HSE06": 3.14, "DD-r²SCAN": 3.5, "HISS": 3.68, "r²SCAN": 2.61}, "level_above_valence_band_eV": {"HSE06": 2.72, "DD-r²SCAN": 2.88, "HISS": 3.06, "r²SCAN": 2.34}, "distance_between_the_minima_u½Å": {"HSE06": 0.78, "DD-r²SCAN": 0.79, "HISS": 0.82, "r²SCAN": 0.72}, "longest_move_of_an_atom_Å": {"HSE06": 0.06, "DD-r²SCAN": 0.06, "HISS": 0.06, "r²SCAN": 0.06}, "part_of_each_relaxation_energy_from_ions_beyond_the_cell_eV": 0.09, "states": [{"charge": -2, "net_spin_μB": 3, "structure_in_HSE06": "One Al lies on a 4-fold site of Si, with 4 C at 1.93 to 2.02 Å. A 4-fold site of Si is empty, 3.04 Å from the Al.", "relaxation_energy_eV": {"HSE06": 0.35, "DD-r²SCAN": 0.36, "HISS": 0.4, "r²SCAN": 0.31}, "phonon_energy_meV": {"HSE06": 59, "DD-r²SCAN": 59, "HISS": 61, "r²SCAN": 59}, "Huang_Rhys_factor": {"HSE06": 5.1, "DD-r²SCAN": 5.3, "HISS": 5.9, "r²SCAN": 4.5}}, {"charge": -3, "net_spin_μB": 2, "structure_in_HSE06": "One Al lies on a 4-fold site of Si, with 4 C at 1.92 to 2.02 Å. A 4-fold site of Si is empty, 3.05 Å from the Al.", "relaxation_energy_eV": {"HSE06": 0.35, "DD-r²SCAN": 0.38, "HISS": 0.43, "r²SCAN": 0.31}, "phonon_energy_meV": {"HSE06": 62, "DD-r²SCAN": 63, "HISS": 66, "r²SCAN": 61}, "Huang_Rhys_factor": {"HSE06": 5.0, "DD-r²SCAN": 5.3, "HISS": 5.8, "r²SCAN": 4.4}}], "electron_capture": {"reaction": "Al_Si–v_Si(-2) + e⁻ → Al_Si–v_Si(-3)", "centre": "repulsive", "energy_released_eV": {"HSE06": 0.42, "DD-r²SCAN": 0.62, "HISS": 0.62, "r²SCAN": 0.26}, "barrier_rests_on_an_extended_curve_in": "HSE06, DD-r²SCAN and HISS", "barrier_on_the_curves_eV": {"HSE06": 0.0, "DD-r²SCAN": 0.04, "HISS": 0.02, "r²SCAN": 0.0}, "Marcus's_barrier_eV": {"HSE06": 0.0, "DD-r²SCAN": 0.04, "HISS": 0.03, "r²SCAN": 0.0}, "emitted_light_eV": {"HSE06": 0.07, "DD-r²SCAN": 0.25, "HISS": 0.19}, "absorbed_light_that_frees_the_carrier_eV": {"HSE06": 0.77, "DD-r²SCAN": 0.98, "HISS": 1.02, "r²SCAN": 0.58}, "direct_multiphonon_cross_section_at_300_K_cm²": {"HSE06": 3.8e-20, "DD-r²SCAN": 2.2e-20, "HISS": 2.9e-20, "r²SCAN": 3.2e-20}, "its_range_among_the_hybrids_in_decades": 0.2, "in_HSE06": {"coupling_eV_per_u½Å": 0.0098, "coupling_taken_at": "Al_Si–v_Si(-3)", "Sommerfeld_factor_at_300_K": 0.00034, "coefficient_at_300_K_cm³_per_s": 7.5e-13, "cross_section_cm²": {"150 K": 3.4e-21, "450 K": 1.1e-19}, "its_activation_energy_near_300_K_eV": 0.08}}, "hole_capture": {"reaction": "Al_Si–v_Si(-3) + h⁺ → Al_Si–v_Si(-2)", "centre": "attractive", "energy_released_eV": {"HSE06": 2.72, "DD-r²SCAN": 2.88, "HISS": 3.06, "r²SCAN": 2.34}, "barrier_rests_on_an_extended_curve_in": "r²SCAN", "barrier_on_the_curves_eV": {"HSE06": "over 2.5", "DD-r²SCAN": "over 2.5", "HISS": "over 2.5", "r²SCAN": "over 2.5"}, "Marcus's_barrier_eV": {"HSE06": "over 2.5", "DD-r²SCAN": "over 2.5", "HISS": "over 2.5", "r²SCAN": "over 2.5"}, "emitted_light_eV": {"HSE06": 2.37, "DD-r²SCAN": 2.52, "HISS": 2.66, "r²SCAN": 2.03}, "its_width_at_0_K_eV": {"HSE06": 0.38, "DD-r²SCAN": 0.39, "HISS": 0.41, "r²SCAN": 0.37}, "absorbed_light_that_frees_the_carrier_eV": {"HSE06": 3.07, "DD-r²SCAN": 3.26, "HISS": 3.49}, "doubts_on_the_cross_section": "In HSE06 the capture releases over three times its relaxation energy, where one vibration gives far too little, and other routes usually take over. An attractive centre often captures much faster through its hydrogen-like states.", "direct_multiphonon_cross_section_at_300_K_cm²": {"HSE06": "under 1e-24", "DD-r²SCAN": "under 1e-24", "HISS": "under 1e-24", "r²SCAN": "under 1e-24"}, "in_HSE06": {"coupling_eV_per_u½Å": 0.033, "coupling_taken_at": "Al_Si–v_Si(-2)", "Sommerfeld_factor_at_300_K": 40.0}}, "agreement_between_methods": {"the_level_lies": {"in the gap's upper half": "HSE06, DD-r²SCAN, HISS and r²SCAN"}, "the_lower_barrier_on_the_curves_is": {"the electron's": "HSE06, DD-r²SCAN, HISS and r²SCAN"}, "the_electron's_capture_is": {"inverted": "HSE06, DD-r²SCAN and HISS", "not inverted": "r²SCAN"}, "the_hole's_capture_is": {"inverted": "HSE06, DD-r²SCAN, HISS and r²SCAN"}, "range_of_λ_among_the_hybrids_as_percent_of_its_mean": 17}, "atoms_in_HSE06": {"orbital_that_takes_the_carrier": "By Löwdin's projections at x = 0.5 and one k-point, which can make like atoms differ, it has 35% on C6 (mostly p) and 34% on C5 (mostly p), and 5% on the half of the atoms that is furthest from the defect.", "bonds_and_near_distances_that_change_most_Å_from_-2_to_-3": ["C1–C7 3.382 → 3.434", "Si2–C6 1.833 → 1.784", "Si1–C5 1.833 → 1.785", "C6–Si4 1.831 → 1.796", "Si5–C6 1.833 → 1.798", "Si3–C5 1.831 → 1.797", "Si6–C5 1.833 → 1.800"], "shortest_distances_between_a_vacancy's_neighbours_Å": ["C–C 3.28 → 3.28 (3.09 in the perfect crystal)", "C–C 3.28 → 3.28 (3.09 in the perfect crystal)", "C–C 3.31 → 3.31 (3.08 in the perfect crystal)", "C–C 3.34 → 3.34 (3.08 in the perfect crystal)", "C–C 3.35 → 3.35 (3.08 in the perfect crystal)", "C–C 3.38 → 3.43 (3.09 in the perfect crystal)"], "columns": "atom | place at x = 0, in Å from the defect's middle | move to x = 1, in Å | moments at x = 0 and 1, in μB | Bader charges likewise", "nearest_atoms": ["Al1 | 0.00 0.89 1.24 | 0.00 0.01 0.00 | 0.04 0.05 | 2.38 2.38", "C1 | 0.00 -0.98 0.78 | 0.00 0.00 0.04 | 0.54 0.56 | -2.35 -2.31", "C2 | -1.62 1.82 0.63 | 0.00 0.00 0.00 | 0.00 0.00 | -2.92 -2.93", "C3 | 1.63 1.83 0.63 | 0.00 0.00 0.00 | 0.00 0.00 | -2.92 -2.92", "C4 | 0.00 0.89 3.25 | 0.00 0.00 0.00 | 0.02 0.02 | -2.90 -2.90", "C5 | 1.66 -1.84 -1.91 | -0.01 0.03 0.02 | 0.45 0.10 | -2.41 -2.72", "C6 | -1.66 -1.85 -1.91 | 0.00 0.03 0.03 | 0.45 0.08 | -2.41 -2.73", "C7 | 0.00 1.06 -1.91 | 0.00 0.03 -0.01 | 0.50 0.55 | -2.35 -2.30", "Si1 | 3.06 -0.88 -1.23 | -0.01 -0.03 -0.02 | 0.04 0.01 | 2.86 2.86", "Si2 | -3.06 -0.89 -1.23 | 0.01 -0.03 -0.02 | 0.04 0.01 | 2.86 2.86", "Si3 | 1.53 -3.54 -1.23 | 0.01 0.05 -0.02 | 0.04 0.01 | 2.87 2.86", "Si4 | -1.53 -3.54 -1.23 | -0.01 0.05 -0.02 | 0.04 0.01 | 2.87 2.86", "Si5 | -1.53 -1.77 -3.74 | -0.01 0.00 0.06 | 0.04 0.01 | 2.87 2.86", "Si6 | 1.53 -1.77 -3.74 | 0.01 0.00 0.06 | 0.04 0.01 | 2.87 2.86"]}, "curves_in_HSE06": {"columns": "x | Q in u½Å | the cell's energy in eV above its own minimum, of Al_Si–v_Si(-2) | of Al_Si–v_Si(-3). Brackets mark a point that the curve leaves out, as one charge's electrons are changing their state there or before it, and a dash one that wasn't obtained.", "points": ["-3.35 | -2.60 | 2.596 | –", "-2.44 | -1.89 | 1.396 | –", "-1.58 | -1.22 | 0.593 | –", "-0.74 | -0.58 | 0.135 | (0.584)", "0.00 | 0.00 | 0.000 | 0.266", "0.25 | 0.19 | 0.016 | 0.151", "0.50 | 0.39 | 0.063 | 0.068", "0.75 | 0.58 | 0.143 | 0.017", "1.00 | 0.78 | 0.257 | 0.000", "1.72 | 1.33 | 0.774 | 0.146", "2.44 | 1.89 | 1.603 | 0.609", "3.17 | 2.46 | 2.743 | 1.408", "3.92 | 3.04 | 4.247 | 2.607"]}, "host_crystal": {"primitive_cell_Å": ["3.0779 0.0000 0.0000", "-1.5390 2.6655 0.0000", "0.0000 0.0000 10.0772"], "supercell_matrix": [[0, 4, 0], [2, -1, -1], [-5, -2, 0]], "nearest_image_Å": 12.3, "means_over_directions_in_r²SCAN": {"optical_permittivity": 6.64, "static_permittivity": 10.0, "mean_longitudinal_optical_phonon_meV": 121}, "masses_of_one_band_and_valley_in_HSE06": {"electron": {"density_of_states": 0.35, "harmonic_mean": 0.34}, "hole": {"density_of_states": 1.6, "harmonic_mean": 0.68}}}, "notes_on_the_results": {"notes_with_values_in_HSE06_unless_they_name_another_method": ["In the search for starts Al_Si–v_Si(-3) had another spin within 0.1 eV, so its spin is undecided.", "In the search for starts this pair at -2 and -3 lay above its separated parts at every Fermi level, so there it isn't bound, and would last only while they can't move."]}, "run_times": ["HSE06 relaxation and search for lower electronic states in our DFT code, 3 runs (159 atoms): 26 to 35 s each on one H100.", "HSE06 in our DFT code: both charges' relaxations, the points of both curves, and the searches for lower electronic states (159 atoms): 217 s on one H100.", "HSE06 relaxation of the perfect supercell, and band edges in the primitive cell, in our DFT code (160 atoms): 12 s on one H200.", "HSE06 electron–phonon couplings with the band edges in our DFT code (159 atoms): 148 s on one H100.", "DD-r²SCAN in our DFT code: both charges' relaxations, the points of both curves, and the searches for lower electronic states (159 atoms): 213 s on one H100.", "DD-r²SCAN relaxation of the perfect supercell, and band edges in the primitive cell, in our DFT code (160 atoms): 15 s on one H100.", "HISS in our DFT code: both charges' relaxations, the points of both curves, and the searches for lower electronic states (159 atoms): 237 s on one H100.", "HISS relaxation of the perfect supercell, and band edges in the primitive cell, in our DFT code (160 atoms): 33 s on one H200.", "r²SCAN in our DFT code: both charges' relaxations, the points of both curves, and the searches for lower electronic states (159 atoms): 890 s on 32 vCPUs (AMD EPYC 9755).", "r²SCAN relaxation of the perfect supercell, and band edges in the primitive cell, in our DFT code (160 atoms): 17 s on 32 vCPUs (AMD EPYC)."]}